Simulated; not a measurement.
{"material": "amorphous SiO₂/largely crystalline HfO₂ with an oxide layer of Eu, at 3.6×10¹⁴ cations/cm²", "family": "thinner and thicker dipole layers between amorphous silica and largely crystalline hafnia", "design": {"dopant": "Eu", "codopant": null, "share": 50, "cations": 4}, "added_cations_1e14_per_cm2": {"Eu": 3.63}, "method": "Learned potentials made this structure. NEP89 quenched the two films, and PET-MAD relaxed them, and then, with every mass set to 25 u, melted the middle of the stack at 5000 K, held it at 3200 K for 4.5 ps, cooled it to 1400 K in 9 ps and then to 100 K, and relaxed it. r²SCAN in VASP at 420 eV (PAW, Γ point, dipole correction) then relaxed it for up to 12 steps, towards 0.12 eV/Å. Atoms tagged 0 stayed where the potentials put them, and those tagged 2 moved as one body. A threshold shift is the vacuum step of a blank, which is the same stack with a layer of HfO₂, less this stack's. The learned potential is poor for open 4f shells, so it melted Y in place of Eu, and only the DFT relaxation tells the two apart. There Eu is trivalent, with its 4f electrons held in the core, so their levels are left out of the gap. Our DFT code has no PAW file of Eu, Gd or Yb with 4f in the core, so VASP calculated these cells. The undoped ones are our DFT code's. The blank's layer has as many cations as this one. What HSE06 adds to the blank is taken from a blank with eight. No cell was tested for whether bonds still join the silica to the hafnia.", "check_against_measurements": "At this dose the method failed its check. With La, Al and Y, mean shifts from the blank were 0.165 V off, where predicting no shift gives 0.166, though the three came out in the measured order. From the stack with no layer, which wasn't the check's zero, they were 0.05 V off. The measured values were interpolated or scaled from other doses, and the other elements and quantities are unchecked at this one. No measured shift was compared for Eu.", "limits": "There is no silicon channel, gate metal or fixed charge, and the layer was put at the interface by hand. The potentials have no explicit long-range electrostatics. PET-MAD's energies favour large dipoles more than r²SCAN's do, so it probably exaggerates differences between layers. The slab's free faces can set its gap. The melt's height is fixed by an assumed volume for each oxide, which the added thickness mostly repeats.", "note": "This is one small glass. Its step scatters from glass to glass by 0.6 to 1.2 V, depending on the layer, so only the mean of many is a prediction. A state's shares are of its weight inside VASP's PAW spheres, and another division would give other shares.", "zero_of_the_shifts": "The blank only adds HfO₂ to HfO₂, which should shift nothing, yet its vacuum step lies 0.21 ± 0.05 V from that of the stack with no layer, for an unknown cause. So the zero of these shifts is unsure by about that much, and those from the blank were mostly more negative than the measured ones.", "threshold_shift_of_all_cells_V": {"mean": -0.26, "standard_error": 0.078, "cells": 127, "mean_from_the_stack_with_no_layer": -0.049}, "r2SCAN": {"vacuum_step_hafnia_less_silica_eV": -2.193, "slab_gap_eV": 3.301, "highest_filled_state_shares": {"Si": 0.0, "O": 0.86, "Hf": 0.03, "Eu": 0.1}, "lowest_empty_state_shares": {"Si": 0.0, "O": 0.14, "Hf": 0.86, "Eu": 0.0}, "threshold_shift_V": 0.5, "largest_force_left_eV_per_angstrom": 0.81, "dopants": {"Eu": {"effective_coordination_number": 5.09, "oxygen_bond_angstrom": 2.299, "share_of_its_oxygens_on_Si": 0.65, "share_of_its_oxygens_on_Hf": 0.5}}, "Si_O_Si_bridges": 43, "oxygens_on_one_Si": 11, "O_O_bonds": 0}, "structure_from_the_learned_potentials": {"cell_angstrom": [10.5, 10.5, 28.0], "elements": "Si Si O O O Si O Si Si O O Si O O Si O O O O O O Si O O Si Si Si Si O O O Si O O O O Si O Si O O O O O Si O O O Si O O Si O Si O O Si O O O Si O Si O O O O O Si O Si O Hf O Hf O O O O O O O O O Hf Hf Hf Hf O O O O O O O Hf Hf Hf O O O O O Hf Hf O O O O Hf O Hf O O O Hf O Hf Hf O Hf O O Hf O O O O Hf Hf Hf O Hf O O O O O Hf O Hf O O O O O Eu O O O Eu Eu O Eu", "tags": "1101001110111000010010110100001001100010000000110111110001011111001110111111111111212121212221121122212222212222121221221212122121211121211112221111111111", "positions_angstrom": [[9.427, 6.101, 11.834], [5.795, 7.569, 9.505], [6.332, 1.3, 5.203], [5.067, 3.279, 12.95], [5.314, 8.679, 8.411], [4.929, 1.329, 6.057], [2.445, 9.424, 12.029], [8.329, 3.383, 10.517], [4.275, 4.643, 13.447], [9.841, 3.925, 6.93], [3.352, 1.315, 12.211], [9.328, 10.025, 13.025], [1.257, 3.361, 11.444], [1.359, 10.039, 5.45], [8.41, 9.022, 7.398], [3.289, 8.158, 5.63], [5.456, 6.79, 6.427], [6.969, 2.742, 11.159], [3.045, 9.826, 7.643], [9.927, 9.384, 6.968], [4.488, 6.703, 10.068], [8.284, 3.799, 7.392], [1.402, 0.894, 10.481], [7.988, 9.672, 13.902], [10.483, 0.13, 6.095], [1.745, 8.945, 13.51], [7.74, 1.018, 5.978], [6.879, 6.454, 7.121], [4.402, 2.863, 6.137], [0.426, 1.409, 6.965], [9.806, 1.043, 13.255], [3.821, 6.833, 6.409], [3.861, 0.31, 5.367], [6.152, 1.073, 13.268], [8.809, 4.698, 11.296], [8.003, 7.577, 6.792], [0.567, 2.962, 7.357], [3.082, 6.84, 7.888], [0.556, 2.288, 10.437], [7.867, 2.301, 6.964], [8.279, 9.181, 8.99], [9.19, 0.723, 5.224], [6.716, 6.516, 8.74], [3.444, 5.372, 5.783], [4.472, 10.071, 8.416], [1.948, 3.514, 6.782], [6.164, 0.337, 18.382], [3.925, 10.391, 9.956], [2.856, 9.693, 6.013], [0.55, 5.869, 11.932], [9.451, 2.204, 10.678], [3.433, 5.805, 9.074], [6.639, 8.195, 10.73], [6.409, 10.068, 13.923], [8.104, 3.951, 8.984], [0.556, 2.949, 8.975], [3.469, 4.04, 6.732], [3.444, 4.036, 14.688], [7.447, 10.14, 6.76], [2.425, 7.517, 13.675], [6.565, 2.587, 12.744], [5.253, 5.903, 13.39], [1.743, 4.901, 11.472], [3.117, 5.08, 12.316], [3.98, 4.497, 8.238], [5.157, 0.792, 7.591], [2.192, 5.41, 9.976], [8.81, 9.729, 11.494], [2.798, 0.298, 11.136], [7.414, 4.981, 6.696], [8.273, 8.583, 10.512], [9.152, 7.246, 10.674], [7.79, 6.782, 18.498], [9.588, 0.34, 15.941], [7.669, 1.65, 18.704], [8.344, 5.803, 16.803], [7.633, 3.067, 17.312], [5.889, 10.196, 15.477], [5.405, 9.072, 13.202], [9.628, 3.852, 15.375], [6.136, 5.585, 18.59], [9.444, 2.79, 19.178], [2.425, 9.628, 22.788], [5.883, 8.051, 19.061], [2.423, 2.943, 21.262], [0.537, 1.398, 18.685], [5.922, 8.192, 21.268], [9.585, 9.383, 17.227], [4.173, 6.789, 20.782], [5.834, 2.72, 19.175], [9.424, 9.624, 22.793], [7.672, 9.311, 20.975], [2.422, 1.567, 22.735], [9.492, 8.077, 19.062], [3.794, 4.967, 17.776], [4.175, 0.278, 22.36], [2.398, 9.0, 16.772], [9.49, 4.186, 17.43], [2.423, 6.818, 22.738], [0.673, 9.311, 20.972], [0.676, 6.79, 20.781], [9.192, 0.291, 18.636], [0.673, 4.061, 20.97], [5.923, 2.944, 21.263], [7.674, 0.277, 22.361], [2.421, 4.376, 22.789], [7.671, 6.791, 20.782], [0.594, 7.941, 16.907], [4.172, 1.54, 20.779], [7.674, 5.527, 22.361], [0.676, 1.539, 20.777], [9.423, 2.943, 21.262], [7.694, 8.495, 17.153], [5.924, 4.372, 22.792], [3.796, 10.23, 17.639], [4.173, 5.527, 22.363], [7.674, 1.539, 20.778], [5.753, 9.258, 17.226], [0.674, 5.527, 22.36], [9.424, 6.814, 22.735], [10.265, 1.962, 14.981], [4.174, 4.061, 20.974], [2.428, 7.624, 18.998], [9.423, 8.193, 21.266], [4.197, 7.845, 16.924], [4.176, 9.314, 20.971], [9.423, 1.563, 22.731], [0.388, 2.546, 17.104], [2.424, 8.194, 21.265], [4.259, 1.421, 18.604], [0.674, 0.278, 22.358], [4.317, 2.455, 16.892], [4.302, 6.677, 18.619], [1.724, 2.09, 14.948], [5.923, 9.621, 22.797], [1.128, 10.222, 17.807], [9.424, 4.374, 22.79], [2.421, 2.307, 19.007], [5.687, 4.04, 17.313], [9.374, 5.539, 19.037], [0.552, 6.726, 18.625], [5.924, 1.562, 22.73], [7.674, 4.061, 20.972], [5.92, 6.813, 22.738], [7.664, 3.22, 13.667], [2.272, 9.753, 14.893], [4.208, 7.521, 12.484], [0.887, 5.144, 17.474], [0.126, 9.072, 13.377], [5.992, 4.753, 15.641], [7.858, 5.134, 14.631], [3.732, 1.716, 14.203], [8.76, 6.486, 13.212], [2.342, 3.705, 16.581]]}, "structure_after_r2SCAN": {"cell_angstrom": [10.5, 10.5, 28.0], "elements": "Si Si O O O Si O Si Si O O Si O O Si O O O O O O Si O O Si Si Si Si O O O Si O O O O Si O Si O O O O O Si O O O Si O O Si O Si O O Si O O O Si O Si O O O O O Si O Si O Hf O Hf O O O O O O O O O Hf Hf Hf Hf O O O O O O O Hf Hf Hf O O O O O Hf Hf O O O O Hf O Hf O O O Hf O Hf Hf O Hf O O Hf O O O O Hf Hf Hf O Hf O O O O O Hf O Hf O O O O O Eu O O O Eu Eu O Eu", "tags": "1101001110111000010010110100001001100010000000110111110001011111001110111111111111212121212221121122212222212222121221221212122121211121211112221111111111", "positions_angstrom": [[9.55, 6.218, 11.77], [5.799, 7.563, 9.501], [6.332, 1.3, 5.203], [5.107, 3.219, 13.126], [5.314, 8.679, 8.411], [4.929, 1.329, 6.057], [2.357, 9.441, 11.97], [8.366, 3.501, 10.532], [4.422, 4.684, 13.556], [9.841, 3.925, 6.93], [3.386, 1.28, 12.22], [9.2, 10.057, 13.064], [1.324, 3.428, 11.459], [1.359, 10.039, 5.45], [8.41, 9.022, 7.398], [3.289, 8.158, 5.63], [5.456, 6.79, 6.427], [6.985, 2.984, 11.208], [3.045, 9.826, 7.643], [9.927, 9.384, 6.968], [4.487, 6.715, 10.039], [8.284, 3.799, 7.392], [1.414, 0.965, 10.504], [7.925, 9.658, 14.048], [10.483, 0.13, 6.095], [1.658, 9.073, 13.471], [7.74, 1.018, 5.978], [6.879, 6.454, 7.121], [4.402, 2.863, 6.137], [0.426, 1.409, 6.965], [9.618, 1.096, 13.229], [3.821, 6.833, 6.409], [3.861, 0.31, 5.367], [6.398, 0.975, 12.898], [8.884, 4.814, 11.296], [8.003, 7.577, 6.792], [0.567, 2.962, 7.357], [3.082, 6.84, 7.888], [0.588, 2.365, 10.461], [7.867, 2.301, 6.964], [8.279, 9.181, 8.99], [9.19, 0.723, 5.224], [6.716, 6.516, 8.74], [3.444, 5.372, 5.783], [4.472, 10.071, 8.416], [1.948, 3.514, 6.782], [5.727, 0.892, 18.165], [3.92, 10.394, 9.954], [2.856, 9.693, 6.013], [0.655, 5.951, 11.937], [9.484, 2.33, 10.757], [3.436, 5.806, 9.068], [6.64, 8.173, 10.731], [6.35, 10.15, 13.846], [8.104, 3.951, 8.984], [0.556, 2.949, 8.975], [3.469, 4.04, 6.732], [3.113, 4.164, 14.436], [7.447, 10.14, 6.76], [2.328, 7.66, 13.76], [6.585, 2.562, 12.748], [5.431, 5.906, 13.116], [1.857, 4.961, 11.492], [3.289, 5.164, 12.235], [3.98, 4.497, 8.238], [5.157, 0.792, 7.591], [2.183, 5.429, 9.953], [8.68, 9.74, 11.55], [2.792, 0.312, 11.118], [7.414, 4.981, 6.696], [8.259, 8.597, 10.511], [9.248, 7.326, 10.594], [7.315, 7.338, 18.244], [8.902, 0.986, 15.866], [7.249, 2.185, 18.45], [7.732, 6.271, 16.554], [7.191, 3.602, 17.061], [5.609, 10.606, 15.26], [5.429, 9.001, 13.242], [9.36, 4.499, 15.216], [5.675, 6.122, 18.313], [8.984, 3.358, 18.935], [1.975, 10.204, 22.525], [5.441, 8.576, 18.844], [1.973, 3.52, 21.0], [0.086, 1.944, 18.434], [5.472, 8.768, 21.005], [9.131, 9.944, 17.023], [3.723, 7.365, 20.519], [5.398, 3.286, 18.922], [8.974, 10.2, 22.53], [7.223, 9.887, 20.713], [1.972, 2.143, 22.472], [9.032, 8.639, 18.836], [3.375, 5.525, 17.433], [3.725, 0.854, 22.097], [1.994, 9.44, 16.699], [9.044, 4.738, 17.205], [1.973, 7.394, 22.475], [0.223, 9.887, 20.71], [0.226, 7.366, 20.518], [8.762, 0.829, 18.47], [0.223, 4.637, 20.707], [5.473, 3.52, 21.0], [7.224, 0.853, 22.098], [1.971, 4.952, 22.526], [7.222, 7.367, 20.519], [0.128, 8.479, 16.704], [3.722, 2.116, 20.516], [7.224, 6.103, 22.098], [0.226, 2.115, 20.514], [8.974, 3.519, 20.999], [7.254, 9.038, 16.983], [5.475, 4.948, 22.529], [3.371, 10.767, 17.412], [3.723, 6.104, 22.101], [7.225, 2.115, 20.515], [5.322, 9.794, 17.041], [0.224, 6.103, 22.098], [8.974, 7.39, 22.473], [9.621, 2.458, 14.738], [3.724, 4.638, 20.712], [1.984, 8.215, 18.697], [8.974, 8.769, 21.004], [3.829, 8.361, 16.728], [3.726, 9.89, 20.708], [8.973, 2.139, 22.468], [-0.134, 3.063, 16.873], [1.974, 8.77, 21.003], [3.817, 1.959, 18.389], [0.224, 0.854, 22.096], [3.874, 2.977, 16.723], [3.872, 7.182, 18.37], [1.142, 2.466, 14.738], [5.473, 10.198, 22.534], [0.668, 10.785, 17.527], [8.974, 4.95, 22.527], [1.968, 2.842, 18.771], [5.231, 4.533, 17.093], [8.887, 6.128, 18.771], [0.08, 7.292, 18.401], [5.474, 2.138, 22.467], [7.224, 4.638, 20.71], [5.471, 7.389, 22.475], [7.678, 3.2, 13.75], [2.134, 10.055, 14.745], [4.12, 7.544, 12.459], [0.439, 5.677, 17.36], [0.035, 9.153, 13.391], [5.41, 4.882, 15.225], [7.498, 5.505, 14.367], [3.221, 1.847, 14.294], [8.863, 6.67, 13.106], [1.785, 4.26, 16.2]]}, "run_times": ["melt and quench of 2 cells with the learned potential PET-MAD, 64 runs (154 atoms): 1,886 to 5,614 s each on 4 vCPUs (AMD EPYC, Intel Xeon).", "r²SCAN relaxation in VASP, 127 runs (154 atoms): 874 to 3,984 s each on 16 vCPUs (AMD EPYC, Intel Xeon).", "HSE06 single point in VASP, 4 runs (154 atoms): 1,485 to 1,872 s each on 16 vCPUs (AMD EPYC, Intel Xeon)."]}